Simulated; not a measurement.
{"formula": "Na2Te2O7", "space_group": "Imma", "property": "phonon spectrum", "method": {"name": "harmonic phonons by finite displacements in r²SCAN", "program": "The DFT code for the forces and phonopy 4.13 for the interpolation, with our own scripts for the force constants and sums", "known_error": "In our tests of r²SCAN on insulators without moments, the highest optical frequency at Γ, without any longitudinal shift, was typically 1.3% from the measured one (91 crystals) and the entropy at 298 K 1.2% (62), with nine in ten within about 6 and 4%, but one soft polar mode was 30% too low."}, "notes": ["The force constants are from frozen waves at 5 distinct wavevectors, on a superlattice that is at least 14 Å across.", "The LO–TO splitting is from Born charges and ε∞ found by perturbation theory with r²SCAN.", "The sums over the modes are given whether or not the crystal survives to each temperature, and leave out anharmonicity and thermal expansion.", "An instability between the calculated wavevectors could be missed, as could a weak one to a uniform strain.", "The Debye temperature is that of a Debye spectrum with the same mean frequency, and can lie far from the usual one, which rests on the sound waves.", "The dispersion's lines are in the reciprocal axes of the conventional cell, and run from Γ up to the wave that doubles the primitive cell. A point with * is interpolated, which is least sure for the lowest branches, and can make a real mode imaginary. At ζ = 0 the longitudinal modes have their shift for that direction.", "Wavevectors q are in the reciprocal axes of the conventional cell. After ≡ comes the shortest equivalent one.", "The values leave out spin–orbit coupling.", "The remaining notes are on the crystal's structure and ground state.", "The gap in r²SCAN is typically 20 to 30% too narrow, by our tests."], "values": {"has_imaginary_modes": false, "highest_frequency_cm-1": 850, "optical_frequencies_at_gamma_cm-1": [83, 106, 109, 114, 118, 122, 128, 132, 134, 134, 149, 153, 154, 160, 168, 181, 193, 199, 201, 205, 219, 226, 236, 250, 260, 261, 265, 277, 291, 295, 320, 321, 336, 337, 343, 344, 352, 398, 401, 404, 416, 428, 434, 434, 439, 451, 456, 470, 511, 624, 640, 666, 683, 697, 708, 715, 741, 780, 800, 803, 805, 821, 841], "frequencies_at_zone_boundary_cm-1": {"q = (0, 0, 1) ≡ (0, 1, 0)": [41, 101, 102, 118, 118, 120, 124, 125, 132, 133, 141, 146, 150, 156, 159, 160, 169, 172, 180, 181, 189, 193, 195, 204, 217, 239, 254, 256, 261, 276, 278, 298, 312, 321, 330, 331, 337, 359, 374, 386, 398, 404, 411, 411, 416, 419, 424, 427, 437, 438, 468, 516, 623, 671, 671, 674, 685, 716, 724, 771, 794, 795, 824, 825, 827, 850], "q = (1/2, 0, 1/2)": [62, 80, 86, 97, 104, 114, 119, 119, 137, 139, 146, 149, 150, 152, 154, 161, 173, 176, 178, 186, 189, 196, 201, 222, 226, 232, 246, 266, 272, 277, 279, 285, 307, 310, 320, 329, 340, 356, 359, 375, 382, 386, 405, 412, 416, 422, 433, 448, 454, 456, 472, 515, 641, 648, 658, 697, 700, 704, 729, 747, 801, 808, 812, 814, 841, 843], "q = (0, 1/2, 1/2)": [64, 73, 87, 109, 111, 116, 120, 120, 121, 133, 133, 141, 143, 144, 155, 160, 174, 178, 182, 182, 188, 192, 205, 207, 223, 243, 248, 251, 269, 283, 299, 304, 307, 307, 314, 332, 347, 348, 361, 383, 384, 405, 411, 411, 416, 419, 420, 438, 449, 453, 470, 524, 634, 671, 679, 681, 683, 706, 719, 776, 778, 805, 808, 819, 838, 845], "q = (1/2, 1/2, 0)": [78, 78, 88, 88, 106, 106, 119, 119, 144, 144, 146, 146, 154, 154, 157, 157, 166, 166, 176, 176, 194, 194, 207, 207, 223, 223, 241, 241, 290, 290, 300, 300, 310, 310, 325, 325, 343, 343, 367, 367, 390, 390, 411, 411, 425, 425, 433, 433, 453, 453, 498, 498, 645, 645, 673, 673, 714, 714, 738, 738, 801, 801, 814, 814, 842, 842]}, "dispersion_cm-1": {"(ζ, 0, 0)": {"ζ = 0": [0, 0, 0, 83, 106, 109, 114, 118, 122, 128, 133, 134, 134, 149, 153, 154, 160, 170, 181, 193, 199, 201, 205, 219, 236, 236, 250, 260, 261, 265, 291, 295, 317, 320, 336, 337, 343, 344, 345, 352, 398, 401, 405, 416, 428, 434, 434, 439, 456, 470, 511, 529, 624, 640, 666, 683, 708, 715, 741, 779, 800, 803, 805, 813, 821, 841], "ζ = 1/2*": [60, 76, 82, 94, 110, 111, 117, 130, 134, 134, 145, 147, 150, 151, 158, 159, 167, 170, 178, 178, 182, 197, 211, 219, 222, 230, 241, 256, 261, 285, 290, 304, 314, 318, 322, 329, 341, 353, 367, 371, 376, 390, 407, 416, 417, 424, 431, 446, 454, 459, 469, 526, 622, 657, 666, 686, 712, 715, 727, 744, 797, 805, 811, 816, 839, 846], "ζ = 1": [41, 101, 102, 118, 118, 120, 124, 125, 132, 133, 141, 146, 150, 156, 159, 160, 169, 172, 180, 181, 189, 193, 195, 204, 217, 239, 254, 256, 261, 276, 278, 298, 312, 321, 330, 331, 337, 359, 374, 386, 398, 404, 411, 411, 416, 419, 424, 427, 437, 438, 468, 516, 623, 671, 671, 674, 685, 716, 724, 771, 794, 795, 824, 825, 827, 850]}, "(0, ζ, 0)": {"ζ = 0": [0, 0, 0, 83, 106, 109, 114, 118, 122, 128, 132, 134, 139, 153, 153, 154, 160, 168, 181, 193, 201, 201, 205, 226, 236, 250, 260, 261, 265, 277, 282, 291, 295, 320, 321, 336, 337, 343, 352, 398, 401, 403, 409, 424, 428, 434, 434, 439, 451, 456, 470, 511, 624, 640, 683, 697, 708, 715, 741, 766, 780, 803, 805, 821, 831, 841], "ζ = 1/2*": [55, 66, 94, 97, 105, 110, 112, 125, 129, 132, 135, 140, 143, 147, 150, 157, 164, 171, 177, 189, 194, 205, 214, 216, 220, 229, 239, 269, 279, 279, 285, 293, 303, 321, 322, 329, 337, 350, 360, 397, 401, 403, 409, 417, 421, 429, 431, 436, 439, 449, 468, 513, 644, 649, 654, 696, 701, 716, 725, 775, 784, 799, 817, 821, 831, 847], "ζ = 1": [41, 101, 102, 118, 118, 120, 124, 125, 132, 133, 141, 146, 150, 156, 159, 160, 169, 172, 180, 181, 189, 193, 195, 204, 217, 239, 254, 256, 261, 276, 278, 298, 312, 321, 330, 331, 337, 359, 374, 386, 398, 404, 411, 411, 416, 419, 424, 427, 437, 438, 468, 516, 623, 671, 671, 674, 685, 716, 724, 771, 794, 795, 824, 825, 827, 850]}, "(0, 0, ζ)": {"ζ = 0": [0, 0, 0, 83, 108, 109, 114, 118, 122, 128, 132, 134, 134, 149, 153, 160, 167, 168, 187, 199, 201, 201, 205, 219, 226, 241, 250, 260, 261, 265, 277, 295, 315, 320, 321, 337, 343, 344, 352, 365, 398, 405, 406, 416, 428, 434, 435, 439, 451, 456, 470, 533, 624, 640, 666, 683, 697, 715, 741, 757, 780, 800, 805, 821, 838, 841], "ζ = 1/2*": [71, 78, 97, 100, 105, 113, 116, 121, 123, 131, 135, 138, 141, 142, 161, 164, 165, 170, 183, 185, 194, 201, 208, 214, 223, 245, 249, 255, 260, 277, 292, 305, 307, 315, 324, 326, 346, 349, 353, 360, 400, 406, 409, 413, 417, 421, 423, 436, 447, 448, 471, 527, 640, 647, 649, 693, 697, 707, 723, 777, 789, 796, 815, 817, 834, 845], "ζ = 1": [41, 101, 102, 118, 118, 120, 124, 125, 132, 133, 141, 146, 150, 156, 159, 160, 169, 172, 180, 181, 189, 193, 195, 204, 217, 239, 254, 256, 261, 276, 278, 298, 312, 321, 330, 331, 337, 359, 374, 386, 398, 404, 411, 411, 416, 419, 424, 427, 437, 438, 468, 516, 623, 671, 671, 674, 685, 716, 724, 771, 794, 795, 824, 825, 827, 850]}}, "density_of_states": {"bin_width_cm-1": 50, "percent_of_modes": [0, 5, 15, 13, 8, 8, 8, 6, 11, 3, 2, 0, 2, 5, 4, 3, 7, 0]}, "mean_frequency_cm-1": 362, "mean_frequency_by_element_cm-1": {"Na": 167, "Te": 254, "O": 449}, "debye_temperature_of_the_mean_frequency_K": 695, "widest_gap_cm-1": 89, "branch_groups": [{"branches": 52, "range_cm-1": [0, 533], "kinetic_energy_percent": {"O": 55, "Na": 23, "Te": 22}}, {"branches": 14, "range_cm-1": [622, 850], "kinetic_energy_percent": {"O": 95}}], "zero_point_energy_meV_per_atom": 67.4, "vibrational_free_energy_meV_per_atom": {"50 K": 67, "100 K": 66, "200 K": 56, "298 K": 39, "600 K": -49, "1000 K": -220}, "vibrational_entropy_J_per_K_mol_atoms": {"50 K": 1.2, "100 K": 5.0, "200 K": 13.2, "298 K": 20.0, "600 K": 34.9, "1000 K": 47.0}, "isochoric_heat_capacity_J_per_K_mol_atoms": {"50 K": 3.0, "100 K": 8.4, "200 K": 15.3, "298 K": 19.0, "600 K": 23.0, "1000 K": 24.2}, "isochoric_specific_heat_at_298_K_J_per_g_K": 0.505, "mean_on_site_force_constant_N_per_m": {"Na": 44, "Te": 720, "O": 238}, "rms_displacement_along_one_axis_at_298_K_Å": {"Na": 0.125, "Te": 0.056, "O": 0.091}, "rms_displacement_along_one_axis_at_0_K_Å": {"Na": 0.07, "Te": 0.028, "O": 0.058}, "rms_displacement_by_axis_at_298_K_Å": {"Na": {"a": 0.117, "b": 0.131, "c": 0.125}, "Te": {"a": 0.054, "b": 0.055, "c": 0.058}, "O": {"a": 0.086, "b": 0.098, "c": 0.089}}}, "structure": {"cell": {"a": 7.251, "b": 10.124, "c": 7.46}, "sites": [["Na", "4a", 0, 0, 0], ["Na", "4c", 0.25, 0.25, 0.25], ["Te", "4b", 0, 0, 0.5], ["Te", "4d", 0.25, 0.25, 0.75], ["O", "4e", 0, 0.25, 0.8406], ["O", "8h", 0, 0.0815, 0.2816], ["O", "16j", 0.2069, 0.1208, 0.5689]], "relaxed_in": "r²SCAN", "starting_structure": "a calculated one from the Materials Project"}, "ground_state": {"method": "r²SCAN", "program": "dft", "energy_above_hull_meV_per_atom": 0, "magnetic_order": "none"}, "notes_on_the_results": {"notes": ["The optical frequencies at Γ are without the shift of the longitudinal modes, which takes none above the highest.", "The zone's boundary is listed only where a wave doubles the cell. The softest mode there has 50% of its kinetic energy on O and 47% on Te. O moves furthest."]}, "run_times": {"this_property": ["r²SCAN single point (22 atoms, 128 k-points): 37 s on 4 vCPUs (AMD EPYC).", "r²SCAN single point, 93 runs: from 14 s (22 atoms, 128 k-points) to 1.9 min (44 atoms, 64 k-points) on 16 vCPUs, summing to 51 min.", "r²SCAN DFPT permittivity and Born charges with their ground state (22 atoms, 72 k-points, further k-points of its own for the field's response): 44 s on 16 vCPUs (AMD EPYC).", "phonopy, phonon spectrum and thermal properties from given force constants (22 atoms): 18 s on 4 vCPUs (Intel Xeon).", "phonopy, phonon density of states from given force constants (22 atoms): 7 s on 4 vCPUs (Intel Xeon).", "phonopy, phonon dispersion from given force constants (22 atoms): 2 s on 4 vCPUs (Intel Xeon).", "Together these used 14 vCPU-hours."]}}